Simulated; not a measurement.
{"formula": "MgCd4O5", "space_group": "I-4", "property": "lattice thermal conductivity", "of": {"temperature_K": 600}, "method": {"name": "the phonons' Boltzmann equation with three-phonon, four-phonon and isotope scattering, and wave-like tunnelling between branches, on forces from r²SCAN", "program": "The DFT code, phono3py 4.13 and FourPhonon 1.3, with our own scripts for the force constants", "known_error": "In our tests near 300 K, some in PBEsol, crystals that were too anharmonic for this method or had imaginary modes came out at 0.3 to 4 times the measured value."}, "notes": ["Mg and Cd are ordered here on sites with like surroundings, over which a real sample may mix them at random. The conductivity is the ordered model's. Scattering by disorder is left out, so the disordered alloy's may be several times lower, above all where it mixes unlike masses.", "Wavevectors q are in the reciprocal axes of the conventional cell.", "The remaining notes are on the crystal's structure and ground state.", "Another structure of this formula, one from Alexandria in space group I4/m, lies 56 meV per atom below the crystal.", "The gap of an oxide of Zn, Cd, In or tetravalent Sn in r²SCAN is often half the real one."], "caution": "Some of these results are doubtful; see the notes after them.", "values": {"conductivity_W_per_m_K": null}, "structure": {"cell": {"a": 7.83, "c": 4.981}, "sites": [["Mg", "2a", 0, 0, 0], ["Cd", "8g", 0.1029, 0.2948, 0.5019], ["O", "2c", 0, 0.5, 0.25], ["O", "8g", 0.0898, 0.8146, 0.7725]], "relaxed_in": "r²SCAN", "starting_structure": "a calculated one, made by putting other elements into a structure from the Materials Project or the Crystallography Open Database and relaxing it with the learned potential PET-OMat"}, "ground_state": {"method": "r²SCAN", "program": "dft", "energy_above_hull_meV_per_atom": 102, "magnetic_order": "none"}, "notes_on_the_results": {"notes": ["The conductivity isn't settled, since in displacements as large as thermal motion's at 600 K the cubic forces are 33.2% of the harmonic ones, and we trust force constants of the lattice at rest only up to 30%. Its phonons' widths are on average 3.3% of their frequencies. The fitted force constants give no imaginary phonon.", "The solution itself came to 3.43 W/(m K), as a mean over directions. That and the figures below may be far off, and count as no values. In our tests, crystals that were too anharmonic mostly came out at 0.4 to 0.9 times their measured conductivities, but CuI at 4 times. The force constants were fitted to the forces in 142 randomly displaced supercells, with Born charges found by perturbation theory with r²SCAN.", "By direction, the solution came to 3.67 W/(m K) in the plane of a and b, and 2.95 along c.", "The heat capacity is 2.58 MJ/(m³ K). In displacements as large as classical thermal motion's, the cubic forces are 33% of the harmonic ones. The strongest bonds set that figure, which says little of a loosely held atom. Over all the modes, most of which carry little heat, the phonons' widths are on average 3.3% of their frequencies. Four-phonon collisions make 23% of the scattering of those that carry the heat.", "Half of the heat is carried by phonons below 39 cm⁻¹, and nine tenths below 74, in a spectrum that reaches 556 and whose widest gap runs from 167 to 254. Half is carried by free paths of over 36 nm, in modes that hold 0.52% of the heat capacity. Half is carried by phonons that are faster than 2.6 km/s, and half by those that live longer than 13 ps. These medians follow whichever modes still carry the heat, so more scattering can raise them.", "By frequency, in steps of 20 cm⁻¹ from zero, the shares of the heat are 10, 41, 32, 9, 3 and 1%, with 4% above 120. By branch, counted from the lowest at each wavevector, the first 6 carry 23, 39, 23, 3, 2 and 2%, and the other 24 together 7%.", "These are the 8 modes with the largest shares of the heat on this mesh of 882 wavevectors, each with its number of equivalent wavevectors, its frequency, speed and lifetime, and their joint share: branch 2 at q = (1/7, 0, 1/9), ×8, 25 cm⁻¹, 3.6 km/s, 38 ps, 6.6%; branch 3 at q = (1/7, 0, 0), ×4, 28 cm⁻¹, 4.6 km/s, 39 ps, 5.5%; branch 3 at q = (1/7, 0, 1/9), ×8, 47 cm⁻¹, 4.8 km/s, 16 ps, 5.0%; branch 2 at q = (1/7, 1/7, 1/9), ×8, 25 cm⁻¹, 3.6 km/s, 26 ps, 3.9%; branch 2 at q = (1/7, 0, 0), ×4, 15 cm⁻¹, 3.1 km/s, 57 ps, 3.6%; branch 2 at q = (1/7, 1/7, 0), ×4, 23 cm⁻¹, 3.0 km/s, 51 ps, 2.7%; branch 3 at q = (1/7, 1/7, 0), ×4, 40 cm⁻¹, 4.5 km/s, 22 ps, 2.6%; branch 1 at q = (1/7, 0, 0), ×4, 12 cm⁻¹, 2.7 km/s, 51 ps, 2.5%. The modes nearest Γ also stand for the longer waves that the mesh misses, so their shares, and those of the lowest frequencies, depend on the mesh. The four-phonon rates are sampled at random, so the lifetime and share of a mode that is scattered mostly that way can be far off.", "It would be 30% higher without four-phonon scattering, 1% higher with one isotope of each element, and 1% lower by relaxation times, which treat every collision as resisting the flow. Tunnelling between modes gives 8% of it, or 0.27 W/(m K), which is left out of the shares of the heat above. Our own correction for the longest sound waves, which phono3py's mesh samples poorly, gives 14% of the conductivity. In grains of 100 nm, whose walls scatter every phonon, it is 2.36 W/(m K), or 69% as much. Of the heat in those grains, tunnelling aside, half is carried below 45 cm⁻¹ and nine tenths below 86, and the lowest three branches carry 79%. With the bulk crystal's tunnelling, the conductivity within such a grain is 2.45 W/(m K) along a, 2.45 along b and 2.17 along c. Tunnelling isn't calculated again for the mean values without four-phonon scattering, with one isotope of each element and in grains, but is held at 0.27 W/(m K).", "By the fitted force constants, the lowest optical mode at Γ is 80 cm⁻¹, moving the atoms mostly perpendicular to c, with 93% of its kinetic energy on Cd; and the lowest mode of the waves that double the cell, at q = (1/2, 1/2, 0), is 47 cm⁻¹, moving the atoms mostly perpendicular to c, with 90% of its kinetic energy on Cd.", "A separate calculation of its harmonic spectrum, by frozen waves, found no imaginary mode at its own wavevectors."]}, "run_times": {"this_property": ["Drawing of randomly displaced supercells: 2 s on 4 vCPUs (AMD EPYC).", "r²SCAN single point, 104 runs: from 10 s (50 atoms, 9 k-points) to 41 s (50 atoms, 3×3×3 k-mesh) on 16 vCPUs, summing to 25 min.", "r²SCAN single point, 42 runs: from 14 s (30 atoms, 12 k-points) to 27 s (40 atoms, 9 k-points) on 4 vCPUs (AMD EPYC), summing to 14 min.", "r²SCAN DFPT permittivity and Born charges with their ground state (10 atoms, 256 k-points, 12×12×12 k-mesh for the density and further k-points of its own for the field's response): 3.8 min on 16 vCPUs (AMD EPYC).", "phono3py and FourPhonon, phonon Boltzmann transport with three-phonon scattering and randomly sampled four-phonon processes, after a fit of force constants to given forces (10 atoms, 882 three-phonon q-points): 3.1 min on 16 vCPUs (AMD EPYC).", "Together these used 9.5 vCPU-hours."]}}